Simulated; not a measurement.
{"film": "amorphous InGaZnO₄ (cooled at 3 K/ps)", "defect": "one added H", "method": "Plane-wave PAW DFT in VASP 6.6.1, with the potentials In_d, Ga_d_GW, Zn, O and H, at 450 eV, in a periodic amorphous cell of about 72 metal atoms, made self-consistent at the one k-point (¼, ¼, ¼). Each run begins with a rough one in PBEsol, which in a charged cell gives a BRMIX warning, as it starts from neutral atoms. Every run is a single point at a structure that r²SCAN relaxed in our DFT code, in a cell that a learned potential had quenched. A defect's structure is a minimum from a search about one site. It needn't be the lowest there, nor its charge the stable one. The cell has one defect for about 100 O, and a uniform background cancels any charge. Its O are matched to the perfect film's by the least movement, which also names any vacant site, and a distance from the defect is from the nearest of that site and its H. r²SCAN and LAK are meta-GGAs, and HSE06 is a screened hybrid. A shift is a core electron's binding energy, as XPS sees it, less its element's mean in the perfect cell. An initial-state shift has no hole, and is that of the depth of r²SCAN's 1s level, for the metals too. A shift with the hole comes from the cost in total energy of taking an electron from one atom's O 1s, In 3d, Ga 2p or Zn 2p shell and out of the cell, while the valence electrons relax, without spin, and the atoms and the other core electrons are held. That cost less the 1s level's depth is set against its mean over eight O, or two atoms of that metal, drawn at random from the perfect cell, and the difference is added to the initial-state shift. A defect's cell is aligned with the perfect one on the levels of the half of the atoms that lie furthest from the defect. The atoms described are any hydroxyl's O, the nearest metal to any H on metal and, where electrons are trapped, the nearby metal or pair of metals whose spheres gain most s electrons in r²SCAN. Beside an H, those must also match the metals that hold the electrons in our DFT code. If that leaves no O or no metal, the most changed one is added, which is that within 4 Å whose 1s level the defect moves most, up or down. In, Ga and Zn count as bonded to O within 2.65, 2.35 and 2.5 Å, and to H within 2.45, 2.2 and 2.25, and H to O within 1.3.", "film's_making": "The film is modelled by 8 cubic, periodic and stoichiometric cells of 168 atoms, with no surface and no hydrogen of their own. A learned potential cooled each from a melt, at 3 K/ps from 1,900 to 700 K, at no pressure. r²SCAN relaxed the cells to zero pressure, though a cube keeps a shear stress of about 1 GPa, and aged them: it put a vacancy (neutral, and +2) or a proton at each O, or a hydride beside each metal atom, relaxed, undid that and relaxed again, and kept any form that was over 0.04 eV lower with no O–O or metal–metal bond. A wider search can still find lower ones. A sputtered or ALD film isn't made so, and its structure may differ.", "known_errors": "An initial-state shift can have the wrong sign beside a defect: in our first 450 or so defects, r²SCAN's hole added 0.4 to 1.0 eV at a hydroxyl, and took 0.3 to 1.0 eV from a metal with trapped electrons, 0.2 ± 0.1 from a hydride's metal and 0.1 ± 0.2 from an O beside a vacancy. Beside a charged defect that was alone, with no free carriers, the shifts would be roughly 0.2 eV higher for each positive charge and lower for each negative one, which can be 100% of them, and that isn't added. The few drawn atoms leave the zero of the shifts with a hole unsure by about 0.04 eV, or 8% of a shift of 0.5 eV. In five defects' cells, a cutoff of 600 eV or four k-points moved r²SCAN's shifts by at most 0.01 eV, or 2% of their mean size. Between gases, such shifts were within about 5% of those of PySCF with all electrons, though each metal had only two or three gases. No larger cell was tried, and no second code has repeated a film.", "lab_check": "Against hydroxyls' measured O 1s shifts in eight crystalline hydroxides and oxyhydroxides, r²SCAN's were 14% (0.16 eV) off on average, mostly too small, which passes our bar of 25%. LAK's and HSE06's were 12% off. In amorphous InGaZnO₄, ZnGa₂O₄ and ZnAl₂O₄, seven separations of O 1s from a metal's line, less the same in that metal's own oxide, were 92% (0.23 eV) off in r²SCAN, which misses that bar, though the sources themselves scatter by 0.1 to 0.3 eV. The shifts of metal–metal bonds in GaSe and InSe had the right sign and were 33% too small, but are too few for a test. No shift at a vacancy or a hydride was checked.", "series": "XPS shifts: added H atoms in amorphous InGaZnO₄ (cooled at 3 K/ps)", "cell": {"name": "cell 4, site 88", "atoms_with_no_defect": "In24 Ga24 Zn24 O96", "side_Å": 12.76, "film's_density_g/cm³": 5.88}, "charge": "−1", "hydrogen_is": "a hydroxyl", "atoms_within_4_Å_of_the_defect_or_described_below,_by_their_numbers_in_this_cell,_xyz_in_Å": "H 168: 0.00 0.00 0.00; O 138: -0.94 -0.12 0.20; O 130: 1.56 0.93 0.28; Zn 62: -1.18 -1.92 -0.49; Ga 47: 1.33 1.16 -1.52; In 6: -0.32 0.95 2.26; O 134: 1.09 -2.25 -0.04; O 88: 1.05 -0.43 -2.42; O 84: -0.28 1.97 -1.84; Ga 30: -1.66 2.18 -0.58; In 4: 2.50 -0.93 0.90; O 110: 1.22 -0.50 2.61; O 89: -1.23 2.56 1.15; Zn 68: 1.95 2.67 1.07; O 166: -3.33 1.24 -0.42; O 136: -2.17 0.11 -2.85; In 20: 2.13 -2.19 -1.95; O 104: 3.51 -0.91 -0.94; O 100: -1.31 -2.62 -2.36; O 126: -3.40 -1.70 -0.71; Ga 40: -3.52 -0.10 -1.62; In 9: -1.97 -1.55 2.96; Ga 32: 0.47 -3.84 0.70; O 103: 1.15 2.47 2.84", "about_this_form": ["In r²SCAN this form's highest filled level lies over the conduction edge or within 0.3 eV of it, so in a larger cell the band may take its electrons.", "Its H is bonded as at charge +1, and metals nearby trap the two further electrons. Except in Ga-rich films with no In, such forms nearly always lie over their site's form at +1 in HSE06, even with the Fermi level at the conduction edge."], "atoms": [{"line": "O 1s of atom 138", "is": "a hydroxyl's O", "neighbours_(and_how_many_O_each_metal_has)": "Zn at 1.94 Å (5 O), In at 2.41 Å (5 O); H at 0.971 Å", "from_the_defect_Å": 0.97, "in_the_perfect_film": "Zn at 2.00 Å (5 O), In at 2.06 Å (5 O), In at 2.20 Å (6 O)", "moved_from_there_Å": 1.43, "initial-state_shift_in_r²SCAN_eV": -0.01, "of_which_the_change_from_the_perfect_film_eV": 0.11, "shift_with_the_hole_eV": {"r²SCAN": 0.36, "LAK": 0.47, "HSE06": 0.3}}, {"line": "In 3d of atom 9", "is": "a metal with a share of the trapped electrons", "neighbours": "O at 2.20, 2.22 and 2.24 Å; nearest metal Zn at 2.96 Å", "from_the_defect_Å": 3.88, "in_the_perfect_film": "O at 2.06, 2.08, 2.09, 2.22 and 2.45 Å; nearest metal Zn at 2.92 Å", "moved_from_there_Å": 0.48, "s_electrons_gained_in_r²SCAN": 0.27, "initial-state_shift_in_r²SCAN_eV": 0.19, "of_which_the_change_from_the_perfect_film_eV": -0.27, "shift_with_the_hole_eV": {"r²SCAN": -0.5, "LAK": -0.51, "HSE06": -0.55}}], "other_atoms_within_4_Å": {"columns": "the atom (and its neighbours), its distance from the defect in Å, its initial-state shift in r²SCAN, and the change in that from the perfect film, in eV", "rows": ["O 130 (InGaZn, was In2GaZn) 1.84 -0.19 -0.26", "Zn 62 (5 O) 2.30 0.23 -0.15", "Ga 47 (4 O) 2.33 -0.06 -0.01", "In 6 (5 O, was 6 O) 2.48 0.22 0.38", "O 134 (In2GaZn) 2.51 0.05 -0.13", "O 88 (In2Ga) 2.67 0.04 0.01", "O 84 (InGa2) 2.71 -0.54 -0.09", "Ga 30 (4 O) 2.80 -0.20 0.03", "In 4 (6 O) 2.82 -0.19 -0.07", "O 110 (In2Zn2) 2.92 -0.10 0.10", "O 89 (InGaZn) 3.06 -0.28 -0.04", "Zn 68 (4 O) 3.48 -0.33 -0.09", "O 166 (Ga2Zn) 3.58 0.10 -0.07", "O 136 (InGa2) 3.59 0.16 0.03", "In 20 (6 O) 3.63 -0.06 -0.05", "O 104 (In3) 3.74 -0.57 -0.11", "O 100 (In2GaZn) 3.76 -0.03 0.00", "O 126 (In2GaZn) 3.87 0.54 -0.03", "Ga 40 (4 O) 3.87 0.15 -0.01", "Ga 32 (4 O) 3.93 -0.46 -0.23", "O 103 (InGaZn) 3.94 -0.30 0.06"]}, "initial-state_shifts_in_r²SCAN_of_the_cell's_95_O_other_than_a_hydroxyl's": {"mean_change_from_the_perfect_film_of_the_12_within_4_Å_eV": -0.04, "greatest_eV": {"here": 0.92, "at_the_same_sites_in_the_perfect_film": 0.93}, "number_over_+0.8_eV": {"here": 1, "at_the_same_sites_in_the_perfect_film": 2}}, "rough_addition_to_the_shifts_beside_the_defect_if_it_were_alone,_with_no_background_or_free_carriers,_as_a_point_charge_in_the_film's_calculated_static_permittivity_eV": -0.21, "mean_seconds_for_one_hole_on_16_vCPUs,_with_the_last_two_starting_from_r²SCAN's_orbitals": {"the start in PBEsol": 270, "r²SCAN": 459, "LAK": 510, "HSE06": 2874}, "run_times": ["r²SCAN ground state, with core levels and field gradients, in VASP, 2 runs (168 to 169 atoms): 647 to 926 s each on 16 vCPUs (AMD EPYC, Intel Xeon).", "single points with a core hole in r²SCAN, then LAK, then HSE06, in VASP, 2 runs (169 atoms): 3,265 to 4,966 s each on 16 vCPUs (AMD EPYC, Intel Xeon).", "LAK ground state, with core levels and field gradients, in VASP (169 atoms): 751 s on 16 vCPUs (AMD EPYC).", "HSE06 ground state, with core levels and field gradients, in VASP (169 atoms): 2,538 s on 16 vCPUs (AMD EPYC)."]}